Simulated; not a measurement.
{"material": "amorphous SiO₂/largely crystalline HfO₂ with an oxide layer of 75% Sn and 25% Li", "family": "dipole layers between amorphous silica and largely crystalline hafnia", "design": {"dopant": "Sn", "codopant": "Li", "share": 25}, "added_cations_1e14_per_cm2": {"Li": 1.81, "Sn": 5.44}, "method": "Learned potentials made this structure. NEP89 quenched the two films, and PET-MAD relaxed them, and then, with every mass set to 25 u, melted the middle of the stack at 5000 K, held it at 3200 K for 4.5 ps, cooled it to 1400 K in 9 ps and then to 100 K, and relaxed it. r²SCAN at 500 eV (PAW, Γ point, dipole correction) then relaxed it for up to 12 steps, towards 0.12 eV/Å. Atoms tagged 0 stayed where the potentials put them, and those tagged 2 moved as one body. The undoped stacks' and crystalline oxides' values were calculated beforehand in the DFT code, with the same PAW files. A threshold shift is the vacuum step of a blank, which is the same stack with a layer of HfO₂, less this stack's.", "check_against_measurements": "This method missed its check: for six elements, differences between mean shifts were 0.32 V off, where 0.25 was allowed and predicting no change gives 0.44. That supports a large change's direction, and not its size. The other quantities are unchecked. No measured shift was compared for Li. No measured shift was compared for Sn.", "limits": "There is no silicon channel, gate metal or fixed charge, and the layer was put at the interface by hand. The potentials have no explicit long-range electrostatics. PET-MAD's energies favour large dipoles more than r²SCAN's do, so it probably exaggerates differences between layers. The slab's free faces can set its gap. The melt's height is fixed by an assumed volume for each oxide, which the added thickness mostly repeats.", "note": "This is one small glass. Its step scatters from glass to glass by 0.6 to 1.2 V, depending on the layer, so only the mean of many is a prediction. A state's shares are as the DFT code divides it among the atoms, and another division would give other shares.", "zero_of_the_shifts": "The blank only adds HfO₂ to HfO₂, which should shift nothing, yet its vacuum step lies 0.26 ± 0.05 V from that of the stack with no layer, for an unknown cause. So the zero of these shifts is unsure by about that much, and those from the blank were mostly more negative than the measured ones.", "threshold_shift_of_all_cells_V": {"mean": -0.307, "standard_error": 0.076, "cells": 122, "mean_from_the_stack_with_no_layer": -0.059}, "r2SCAN": {"vacuum_step_hafnia_less_silica_eV": -1.527, "slab_gap_eV": 1.326, "highest_filled_state_shares": {"O": 0.93, "Si": 0.07, "Hf": 0.0, "Li": 0.0, "Sn": 0.0}, "lowest_empty_state_shares": {"O": 0.59, "Si": 0.04, "Hf": 0.02, "Li": 0.0, "Sn": 0.35}, "threshold_shift_V": 0.425, "largest_force_left_eV_per_angstrom": 0.278, "dopants": {"Li": {"effective_coordination_number": 3.43, "oxygen_bond_angstrom": 2.076, "share_of_its_oxygens_on_Si": 0.62, "share_of_its_oxygens_on_Hf": 0.38}, "Sn": {"effective_coordination_number": 4.69, "oxygen_bond_angstrom": 2.014, "share_of_its_oxygens_on_Si": 0.48, "share_of_its_oxygens_on_Hf": 0.38}}, "Si_O_Si_bridges": 42, "oxygens_on_one_Si": 12, "O_O_bonds": 0}, "structure_from_the_learned_potentials": {"cell_angstrom": [10.5, 10.5, 29.0], "elements": "O Si O Si O O Si Si O Si O Si O O O O Si O O O O Si Si O O O Si O O O O O Si O O O O Si O O O O Si O O Si Si Si O O O Si O O Si O O O O O O Si Si O O O O O Si Si Si Si O O O O O Hf O Hf O Hf O O O O Hf O O O Hf O O O Hf Hf O O O O O Hf O O O Hf O O O O O Hf Hf Hf Hf Hf Hf O O Hf O O O O Hf Hf O Hf O O Hf O Hf O O O O Hf Hf Hf O O O O O Li O O O Sn O O Sn Sn Sn O O Sn O O O O Li O Sn", "tags": "110001111000001110101000011001101010100010010100000011001001111111111100121211121111221212211211111221221222122112122122212212122222111122121211111111111111111111111", "positions_angstrom": [[1.672, 10.068, 13.25], [6.609, 2.249, 11.388], [5.775, 4.204, 5.749], [0.482, 7.724, 6.392], [7.397, 4.171, 7.759], [2.906, 3.907, 10.238], [5.572, 10.132, 11.077], [0.928, 6.539, 15.905], [6.414, 3.46, 12.492], [7.151, 4.893, 6.312], [1.87, 5.605, 8.628], [2.647, 4.184, 8.638], [4.549, 8.046, 6.65], [10.038, 4.964, 7.624], [6.829, 2.68, 9.849], [7.554, 5.233, 10.353], [6.561, 6.461, 9.973], [0.224, 9.252, 5.848], [7.621, 7.698, 9.946], [6.677, 8.81, 7.763], [6.14, 9.177, 12.269], [1.114, 0.074, 6.301], [10.056, 5.0, 5.993], [2.691, 8.866, 8.553], [0.391, 0.531, 7.669], [1.974, 4.597, 12.599], [2.684, 3.356, 11.735], [0.072, 7.45, 7.968], [1.223, 1.496, 5.519], [10.155, 5.802, 10.118], [10.332, 0.938, 12.293], [8.544, 4.627, 5.488], [2.991, 10.105, 9.606], [0.797, 4.043, 5.512], [1.98, 1.931, 11.713], [3.434, 2.932, 5.804], [6.745, 10.182, 9.954], [5.918, 7.465, 7.281], [4.088, 4.281, 7.903], [10.306, 6.548, 5.51], [5.573, 0.545, 16.79], [8.363, 1.619, 7.854], [0.286, 5.98, 8.648], [9.496, 3.503, 11.256], [2.669, 10.062, 6.354], [5.216, 3.456, 13.598], [9.507, 0.617, 8.476], [7.537, 9.067, 9.109], [5.611, 6.534, 8.574], [2.092, 7.518, 6.34], [8.942, 9.605, 8.581], [4.738, 3.371, 6.706], [7.952, 1.493, 11.865], [9.826, 1.304, 9.89], [7.131, 2.637, 8.243], [1.788, 3.089, 7.766], [9.05, 5.755, 12.513], [5.706, 2.26, 7.477], [6.842, 6.506, 6.344], [5.564, 6.722, 11.29], [5.416, 1.166, 11.555], [9.41, 1.873, 11.326], [5.729, 7.678, 12.685], [4.708, 4.899, 14.252], [0.244, 10.343, 17.931], [1.667, 10.045, 10.633], [2.385, 2.728, 15.055], [3.386, 1.0, 9.069], [1.344, 0.465, 11.897], [9.044, 5.074, 11.07], [1.808, 2.898, 6.128], [3.081, 8.616, 6.988], [9.214, 7.909, 19.119], [2.047, 9.002, 23.508], [9.811, 8.69, 13.161], [5.547, 9.0, 23.504], [5.505, 7.969, 19.651], [0.305, 6.658, 19.377], [2.15, 6.909, 14.772], [3.798, 2.603, 23.07], [3.205, 0.441, 17.63], [3.752, 1.554, 19.356], [7.114, 3.014, 17.775], [9.125, 9.021, 15.826], [3.8, 4.072, 21.679], [7.299, 4.071, 21.688], [5.508, 4.197, 18.29], [2.056, 6.559, 23.452], [2.102, 5.462, 19.859], [0.297, 4.075, 21.691], [7.296, 2.598, 23.074], [1.544, 4.942, 16.051], [7.112, 8.357, 17.776], [9.046, 6.558, 23.459], [3.792, 6.914, 19.375], [0.323, 1.369, 19.358], [5.515, 0.191, 19.684], [3.853, 8.336, 17.714], [2.152, 2.758, 19.712], [2.051, 3.751, 23.5], [7.301, 1.346, 21.488], [5.502, 9.49, 18.029], [3.805, 6.6, 21.494], [0.29, 1.349, 21.493], [0.253, 5.018, 18.18], [5.55, 5.189, 21.976], [0.295, 9.321, 21.694], [7.3, 6.599, 21.497], [7.171, 5.532, 17.872], [3.796, 9.32, 21.687], [9.045, 3.75, 23.508], [8.812, 4.257, 18.006], [2.134, 4.152, 18.262], [3.798, 7.851, 23.081], [1.999, 9.306, 17.937], [0.297, 7.854, 23.087], [9.047, 5.19, 21.984], [2.062, 0.154, 19.808], [5.548, 1.306, 23.44], [7.297, 7.851, 23.084], [3.796, 1.345, 21.488], [9.064, 0.228, 19.886], [7.299, 9.318, 21.69], [5.549, 6.556, 23.453], [8.908, 9.427, 17.754], [0.296, 2.602, 23.078], [6.822, 7.146, 13.752], [5.548, 10.434, 21.971], [0.299, 6.601, 21.502], [9.045, 9.002, 23.512], [2.046, 10.438, 21.977], [5.545, 3.748, 23.501], [7.276, 6.922, 19.357], [1.971, 7.974, 19.512], [9.169, 2.717, 19.299], [8.943, 5.507, 19.845], [2.045, 1.31, 23.445], [9.046, 10.438, 21.978], [7.384, 1.614, 19.357], [2.05, 5.191, 21.978], [7.759, 0.497, 17.763], [9.043, 1.307, 23.451], [9.99, 6.417, 15.221], [5.476, 2.727, 19.663], [3.9, 2.914, 17.585], [3.592, 6.804, 11.341], [4.193, 9.437, 10.604], [3.964, 3.061, 12.658], [4.142, 7.658, 13.15], [2.753, 4.783, 14.417], [3.803, 5.429, 17.94], [0.972, 7.363, 17.298], [0.43, 2.727, 15.763], [4.019, 1.412, 15.917], [8.806, 7.172, 13.828], [5.432, 2.477, 14.865], [0.954, 2.474, 17.632], [2.983, 8.855, 14.314], [9.32, 3.745, 16.149], [4.132, 10.361, 14.641], [5.553, 5.462, 19.864], [9.994, 1.218, 15.019], [7.043, 1.639, 16.305], [1.62, 9.377, 15.741], [10.45, 9.886, 14.599]]}, "structure_after_r2SCAN": {"cell_angstrom": [10.5, 10.5, 29.0], "elements": "O Si O Si O O Si Si O Si O Si O O O O Si O O O O Si Si O O O Si O O O O O Si O O O O Si O O O O Si O O Si Si Si O O O Si O O Si O O O O O O Si Si O O O O O Si Si Si Si O O O O O Hf O Hf O Hf O O O O Hf O O O Hf O O O Hf Hf O O O O O Hf O O O Hf O O O O O Hf Hf Hf Hf Hf Hf O O Hf O O O O Hf Hf O Hf O O Hf O Hf O O O O Hf Hf Hf O O O O O Li O O O Sn O O Sn Sn Sn O O Sn O O O O Li O Sn", "tags": "110001111000001110101000011001101010100010010100000011001001111111111100121211121111221212211211111221221222122112122122212212122222111122121211111111111111111111111", "positions_angstrom": [[1.478, 9.781, 12.966], [6.673, 2.246, 11.406], [5.775, 4.204, 5.749], [0.482, 7.724, 6.392], [7.397, 4.171, 7.759], [2.766, 3.779, 10.188], [5.54, 10.154, 11.089], [0.827, 6.345, 15.66], [6.522, 3.446, 12.526], [7.151, 4.893, 6.312], [1.87, 5.605, 8.628], [2.647, 4.184, 8.638], [4.549, 8.046, 6.65], [10.038, 4.964, 7.624], [6.862, 2.661, 9.855], [7.539, 5.213, 10.312], [6.587, 6.458, 9.964], [0.224, 9.252, 5.848], [7.654, 7.68, 9.904], [6.677, 8.81, 7.763], [6.014, 9.156, 12.27], [1.114, 0.074, 6.301], [10.056, 5.0, 5.993], [2.691, 8.866, 8.553], [0.391, 0.531, 7.669], [1.718, 4.274, 12.583], [2.674, 3.262, 11.688], [0.072, 7.45, 7.968], [1.223, 1.496, 5.519], [10.143, 5.838, 10.106], [10.521, 1.197, 12.249], [8.544, 4.627, 5.488], [2.973, 10.24, 9.494], [0.797, 4.043, 5.512], [2.429, 1.689, 11.831], [3.434, 2.932, 5.804], [6.717, 10.148, 9.97], [5.918, 7.465, 7.281], [4.088, 4.281, 7.903], [10.306, 6.548, 5.51], [5.281, 0.261, 16.43], [8.363, 1.619, 7.854], [0.286, 5.98, 8.648], [9.475, 3.554, 11.199], [2.669, 10.062, 6.354], [5.259, 3.472, 13.556], [9.507, 0.617, 8.476], [7.537, 9.067, 9.109], [5.611, 6.534, 8.574], [2.092, 7.518, 6.34], [8.942, 9.605, 8.581], [4.738, 3.371, 6.706], [8.023, 1.472, 11.858], [9.836, 1.313, 9.875], [7.131, 2.637, 8.243], [1.788, 3.089, 7.766], [8.951, 5.805, 12.473], [5.706, 2.26, 7.477], [6.842, 6.506, 6.344], [5.523, 6.784, 11.172], [5.452, 1.189, 11.578], [9.446, 1.942, 11.286], [5.618, 7.626, 12.62], [4.714, 4.789, 14.434], [0.108, 10.152, 17.577], [1.605, 10.187, 10.422], [2.301, 2.561, 14.768], [3.458, 1.041, 8.864], [1.407, 0.456, 11.808], [9.024, 5.12, 11.052], [1.808, 2.898, 6.128], [3.081, 8.616, 6.988], [9.111, 7.704, 18.847], [1.939, 8.794, 23.124], [9.524, 8.674, 12.907], [5.439, 8.792, 23.12], [5.436, 7.755, 19.277], [0.22, 6.466, 19.026], [2.015, 6.758, 14.522], [3.69, 2.394, 22.686], [2.886, 0.393, 17.238], [3.637, 1.356, 18.971], [7.012, 2.74, 17.37], [8.991, 8.747, 15.529], [3.692, 3.864, 21.295], [7.191, 3.862, 21.304], [5.413, 3.992, 17.875], [1.948, 6.351, 23.068], [2.002, 5.264, 19.48], [0.189, 3.866, 21.307], [7.189, 2.39, 22.69], [1.483, 4.772, 15.786], [7.069, 8.024, 17.396], [8.939, 6.35, 23.075], [3.695, 6.743, 19.004], [0.226, 1.197, 18.961], [5.366, -0.015, 19.34], [3.76, 8.237, 17.385], [2.035, 2.549, 19.335], [1.943, 3.542, 23.116], [7.193, 1.137, 21.104], [5.526, 9.26, 17.703], [3.698, 6.392, 21.11], [0.182, 1.14, 21.109], [0.133, 4.849, 17.823], [5.442, 4.981, 21.592], [0.187, 9.112, 21.31], [7.192, 6.39, 21.113], [7.09, 5.27, 17.459], [3.688, 9.112, 21.303], [8.937, 3.541, 23.124], [8.726, 4.016, 17.593], [2.023, 3.971, 17.892], [3.691, 7.643, 22.696], [1.899, 9.142, 17.634], [0.189, 7.645, 22.703], [8.939, 4.982, 21.6], [1.959, -0.056, 19.443], [5.44, 1.098, 23.056], [7.189, 7.642, 22.7], [3.688, 1.137, 21.104], [8.945, 0.008, 19.48], [7.191, 9.109, 21.305], [5.441, 6.348, 23.069], [8.8, 9.202, 17.52], [0.188, 2.394, 22.694], [6.684, 7.076, 13.695], [5.44, 10.226, 21.587], [0.191, 6.393, 21.118], [8.937, 8.793, 23.128], [1.938, 10.229, 21.592], [5.437, 3.54, 23.116], [7.184, 6.64, 18.974], [1.889, 7.785, 19.209], [9.041, 2.477, 18.902], [8.821, 5.268, 19.457], [1.938, 1.102, 23.06], [8.938, 10.229, 21.593], [7.241, 1.409, 18.992], [1.942, 4.982, 21.594], [7.41, 0.09, 17.499], [8.935, 1.099, 23.067], [9.872, 6.228, 15.05], [5.375, 2.533, 19.268], [3.78, 2.75, 17.237], [3.826, 7.644, 9.925], [4.142, 9.517, 10.529], [4.071, 3.461, 12.455], [4.08, 7.522, 13.128], [2.754, 4.753, 14.192], [3.708, 5.268, 17.572], [0.894, 7.201, 17.03], [0.344, 2.593, 15.358], [3.8, 1.264, 15.582], [8.649, 7.193, 13.836], [5.337, 2.293, 14.648], [0.762, 2.347, 17.267], [2.86, 8.726, 14.089], [9.232, 3.603, 15.72], [3.851, 10.377, 14.16], [5.478, 5.243, 19.465], [9.826, 1.002, 14.917], [6.764, 1.362, 15.92], [1.479, 9.204, 15.468], [10.316, 9.736, 14.352]]}, "run_times": ["melt and quench of 2 cells with the learned potential PET-MAD, 64 runs (165 atoms): 2,043 to 7,352 s each on 4 vCPUs (AMD EPYC, Intel Xeon).", "r²SCAN relaxation, 126 runs (165 atoms): 115 to 735 s each on 16 vCPUs (AMD EPYC, Intel Xeon).", "HSE06 single point, 3 runs (165 atoms): 440 to 572 s each on 16 vCPUs (AMD EPYC)."]}